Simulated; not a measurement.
{"formula": "SrAl2O(BO3)2", "space_group": "R-3c", "property": "relaxed structure and formation energy", "method": {"name": "r²SCAN", "program": "dft", "known_error": "On oxides and halides in our tests, it missed measured formation enthalpies by 0.07 eV per atom and volumes by 1% on average. Its competing phases and elements may have used one too. Put on one zero, their energies agreed within 0.13 meV per atom in nine of ten, but about one magnetic run in fifty ended in another state."}, "notes": ["A learned potential took the relaxation's first steps, and DFT finished it. No distortion of lower symmetry was looked for, except any that an order of spins or orbitals brings, so the crystal may be unstable against one.", "The hull is built from a list of measured and predicted phases of these elements, in the same method. Most of those were relaxed by a learned potential and then loosely by DFT, which in a few left the potential's cell as it was.", "A label such as O1 counts that element's sites, in the structure's order.", "The formation energy is relative to fcc Sr (ferromagnetic in r²SCAN, unlike the real metal; the moments lower that metal by about 8 meV per Sr atom), fcc Al, α-rhombohedral B and O₂ molecules.", "The gap in r²SCAN is typically 20 to 30% too narrow, by our tests."], "values": {"formation_energy_eV_per_atom": -3.065, "energy_above_hull_meV_per_atom": 22, "cohesive_energy_eV_per_atom": 6.5, "band_gap_eV": 5.31, "gap_is_direct": true, "least_direct_gap_eV": 5.31, "density_g_per_cm3": 2.73, "volume_Å3_per_atom": 13.94, "magnetic_order": "none", "dimensions_of_bonding": 3, "is_polar": false, "nearest_neighbours_Å": {"B–O": 1.37, "Al–O": 1.68, "Sr–O": 2.55}, "neighbours": {"Sr": "6 O at 2.55 Å [SrO₆ octahedron, angles 86 to 94°; 6 more O at 3.31 Å]", "Al": "4 O (1 at 1.68 and 3 at 1.77 Å) [AlO₄ tetrahedron, angles 103 to 115°]", "B": "3 O at 1.37 Å", "O1": "2 Al at 1.68 Å (180° apart)", "O2": "1 B at 1.37 Å, 1 Al at 1.77 Å (B–O–Al 136°) and 1 Sr at 2.55 Å"}, "shortest_distances_of_other_pairs_Å": {"Al–Al": 3.36, "Sr–Al": 3.67}, "lowest_mixture_of_other_formulas": [{"formula": "SrAlB3O7", "space_group": "Cmme", "share_of_atoms": 0.605, "formation_energy_eV_per_atom": -2.965, "structure_is_by_analogy": true}, {"formula": "SrAl12O19", "space_group": "P6_3/mmc", "share_of_atoms": 0.31, "formation_energy_eV_per_atom": -3.321, "structure_is_from": "the Materials Project"}, {"formula": "Sr3(BO3)2", "space_group": "R-3c", "share_of_atoms": 0.085, "formation_energy_eV_per_atom": -3.097, "structure_is_from": "the Materials Project"}], "energy_above_that_mixture_meV_per_atom": 22}, "measured": ["Measured at an unlisted temperature: a = 4.893 Å and c = 47.780 Å (Lucas et al., Journal of Solid State Chemistry 150, 404, 2000; COD 1521536). The relaxed volume is 1.4% larger. In the measured cell, the relaxed fractional coordinates put every atom within 0.02 Å of its measured place.", "Measured: volume 13.76 Å³/atom (diffraction)."], "structure": {"cell": {"a": 4.915, "c": 47.997}, "sites": [["Sr", "6b", 0, 0, 0], ["Al", "12c", 0, 0, 0.215], ["B", "12c", 0, 0, 0.1327], ["O", "6a", 0, 0, 0.25], ["O", "36f", 0.0293, 0.4229, 0.0327]], "relaxed_in": "r²SCAN", "before_relaxation": {"source": "a measured one from the Crystallography Open Database", "space_group": "R-3c", "cell": {"a": 4.893, "c": 47.78}, "sites": [["Sr", "6b", 0, 0, 0], ["Al", "12c", 0, 0, 0.2151], ["B", "12c", 0, 0, 0.1326], ["O", "6a", 0, 0, 0.25], ["O", "36f", 0.0281, 0.4231, 0.0329]]}}, "notes_on_the_results": {"notes": ["Through its 6 O, Sr shares corners with 6 Al and 6 B. Through its 4 O, Al shares corners with 3 Sr, 1 Al (Al–O–Al 180°) and 3 B. Through its 3 O, B shares corners with 3 Sr and 3 Al.", "Another structure of this formula, one from the Materials Project in space group R32, lies 1 meV per atom above the crystal, which counts as a tie, and has nearly the same volume.", "The relaxed crystal is itself among the listed phases, one from the Materials Project, and the Materials Project or the COD lists a sample in its space group.", "No moments survive from a start with parallel spins.", "The band gap is direct, at Γ."]}, "run_times": {"relaxation_and_ground_state": ["r²SCAN single point, 2 runs (24 atoms): 12 s (128 k-points) and 23 s (49 k-points, spin-polarised) on 4 vCPUs (AMD EPYC).", "r²SCAN relaxation (24 atoms, 49 k-points, 5 steps): 9 s on 16 vCPUs (AMD EPYC).", "r²SCAN single point with band energies (24 atoms, 49 k-points, bands at 39 k-points): 7 s on 16 vCPUs (AMD EPYC).", "r²SCAN single point with band energies (24 atoms, 49 k-points, bands at 11 k-points): 10 s on 4 vCPUs (AMD EPYC).", "Together these used 7.3 vCPU-minutes."]}}